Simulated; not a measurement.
{"formula": "BaCu4Si2", "space_group": "Cmmm", "property": "optical response and colour of a metal", "method": {"name": "r²SCAN", "program": "dft", "known_error": "In our tests on 21 metals, its reflectance near 633 nm missed the measured one by 4 percentage points in the median, but by 19 to 28 in copper, TiN and AuAl₂, and in an earlier test by 38 in VN."}, "notes": ["The spectrum is that of independent particles, without local fields or spin–orbit coupling. The free electrons' damping isn't calculated, but taken as 0.1 eV. The transitions between bands are smeared by 0.1 eV, and their lifetimes, which would smooth peaks and dips, are left out.", "A reflectance is a flat surface's at normal incidence, and the colour is that of its mirror reflection in daylight. They and ε are means over polarisations. The film is free-standing and has that mean ε, and the sunlight is AM1.5G. The sphere is far smaller than the wavelength, and a value for a range is a mean over photon energy. The dip is the lowest clear local minimum from 390 to 750 nm, and its place is only rough.", "r²SCAN puts the filled d bands of Cu too high, so any transitions from them begin too low, in a true metal by some tenths of an eV.", "The lowest plasmon is taken as the first energy at which ε₁ rises through zero with an ε₂ under 2, or under 5 if that zero is sharp. The strongest peak of energy loss can lie far higher. Over 8 eV ε₁ often grazes zero, so the plasmon can be many eV wide, and another zero could have counted. Its energy hasn't been tested against measurement."], "structure": {"cell": {"a": 4.132, "b": 14.507, "c": 4.182}, "sites": [["Ba", "2a", 0, 0, 0], ["Cu", "4i", 0, 0.3018, 0], ["Cu", "4j", 0, 0.2006, 0.5], ["Si", "4j", 0, 0.374, 0.5]], "relaxed_in": "r²SCAN", "starting_structure": "a calculated one from the Alexandria database"}, "values": {"unscreened_plasma_energy_of_free_electrons_eV": 5.36, "least_unscreened_plasma_energy_over_polarisations_eV": 4.84, "polarisation_of_plasmon_and_onset": "along a", "lowest_plasmon_eV": 12.21, "interband_onset_eV": null, "reflectance_percent": {"450 nm": 47, "550 nm": 50, "633 nm": 48, "650 nm": 48}, "permittivity_at_633_nm": {"ε1": -2.0, "ε2": 15}, "dip_in_reflectance": {"wavelength_nm": 670, "reflectance_percent": 47}, "interband_ε2": {"0.5 eV": 36, "0.75 eV": 19, "1 eV": 14, "1.25 eV": 10, "1.5 eV": 11, "2 eV": 14, "3 eV": 9.1, "5 eV": 6.3}, "plasmonic_quality_−ε1/ε2_at_633_nm": 0.14, "colour_CIELAB": {"L*": 76, "a*": -3, "b*": 2, "C*": 4}, "sunlight_absorbed_by_an_opaque_piece_percent": 41, "daylight_through_a_10_nm_film_percent": 34, "width_of_hyperbolic_range_eV": 0.0, "absorption_of_a_small_sphere_in_water_um2_per_um3": {"400 to 700 nm": 23, "700 to 1350 nm": 9.7}, "mean_interband_ε2_from_800_to_2500_nm": 16}, "ground_state": {"method": "r²SCAN", "program": "dft", "energy_above_hull_meV_per_atom": 79, "magnetic_order": "none"}, "notes_on_the_results": {"notes": ["The free electrons' plasma energy is 5.36 eV (5.9 along a, 4.8 along b and 5.3 along c). The plasmon is given for light polarised along a, where the crystal conducts best. That polarisation's ε₁ first rises through zero at 2.75 eV, but with an ε₂ of 8.7 that is too damped to count as a plasmon. The lowest zero that is sharp, or has little loss, is the plasmon at 12.21 eV.", "Up to 8 eV, the mean ε₂ of the transitions between bands has a local peak of 14 at 1.8 eV. For light polarised along a, the ε₂ of the transitions between bands is already over 1 at 0.3 eV, the lowest energy that is looked at, so no onset is given. A clear window, in which it stays under 1 just above the plasmon, is looked for only where the plasmon lies under 5 eV.", "At 633 nm, by axis, ε is −2.0 + 13i along a, −7.4 + 23i along b and 3.3 + 7.9i along c. Depending on the polarisation, it reflects 50% along a, 63% along b and 32% along c, a contrast of 30 points by the unrounded values.", "Between 0.5 and 5 eV, a small sphere of it in water absorbs with its most prominent peak at 1.59 eV, where its cross-section for each volume is 16 μm² per μm³ and ε is −3.4 + 6.3i for the polarisation that absorbs most. By 5 eV that cross-section has risen further, to 72. The sphere's plasmon needs ε₁ near −3.5 and a small ε₂.", "From 3.68 eV to 4.98 eV, ε₁ is negative for one polarisation and positive for another, and that is the widest of several such stretches. But to count as hyperbolic it has to be larger in size than ε₂ in both, and no such range is 0.05 eV wide. Within that stretch it comes nearest at 4.32 eV, where ε is 0.03 + 7.6i along a, 2.2 + 6.7i along b and −1.9 + 7.9i along c."]}, "run_times": {"this_property": ["r²SCAN single point with independent-particle optics (7 atoms, 540 k-points, 270-point k-mesh for the optics, 93 bands, k·p interpolation between the k-points): 1.7 min on 4 vCPUs (Intel Xeon)."]}}